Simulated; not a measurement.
{"formula": "CsNa2Gd2(BO3)(PO4)2", "space_group": "Cmcm", "property": "electric field gradients and quadrupole couplings", "method": {"name": "r²SCAN", "program": "dft", "known_error": "In our tests on 74 crystals, none a known magnet or with a U, 83 quadrupole couplings lay typically 10% from the measured ones, but small ones can be far off, and in four salts with nearly degenerate d orbitals Fe's Mössbauer splittings were mostly 1.6 to 3 times too large."}, "notes": ["The gradients are for atoms at rest. Vzz is the tensor's principal value of largest size. A coupling is the size of eQVzz/h, for the isotope's tabulated quadrupole moment Q (Stone, IAEA, INDC(NDS)-0833, 2021). A site's number counts its element's sites in the structure's order.", "Spin–orbit coupling is left out, which can move the gradients at and beside Gd. In our tests it moved some heavy elements' by next to nothing, and Bi's in Bi₂Se₃ by over half.", "The gradient at Gd is less sure than the known error says: in our tests on three metals, Gd's was 0.4 to 1.6 times the measured one.", "The gradients are those of the magnetic state, whose order, uneven filling of the orbitals or slight distortion can give a site a gradient or an asymmetry that the structure's symmetry forbids. Where it makes a site's atoms differ, the largest is given. An NQR line leaves out the hyperfine field of that order, which would split it.", "The remaining notes are on the crystal's structure and ground state.", "The gap in r²SCAN is typically 20 to 30% too narrow, by our tests.", "r²SCAN can choose the wrong magnetic order, or give one to a crystal that really has none."], "caution": "Some of these results are doubtful; see the notes after them.", "values": {"sites": {"Cs": {"Vzz_1e21_V_per_m2": 4.87, "asymmetry": 0.42, "isotope": "133Cs", "quadrupole_coupling_size_MHz": 0.404, "highest_NQR_line_MHz": 0.085}, "Na": {"Vzz_1e21_V_per_m2": 1.85, "asymmetry": 0.51, "isotope": "23Na", "quadrupole_coupling_size_MHz": 4.65, "highest_NQR_line_MHz": 2.42}, "Gd": {"Vzz_1e21_V_per_m2": 4.98, "asymmetry": 0.43, "isotope": "155Gd", "quadrupole_coupling_size_MHz": 153, "highest_NQR_line_MHz": 78.8}, "B": {"Vzz_1e21_V_per_m2": 2.59, "asymmetry": 0.05, "Vzz_axis": "along a", "isotope": "11B", "quadrupole_coupling_size_MHz": 2.55, "highest_NQR_line_MHz": 1.27}, "P": {"Vzz_1e21_V_per_m2": 0.69, "asymmetry": 0.82}, "O1": {"Vzz_1e21_V_per_m2": 3.94, "asymmetry": 0.85, "isotope": "17O", "quadrupole_coupling_size_MHz": 2.44, "highest_NQR_line_MHz": 0.662}, "O2": {"Vzz_1e21_V_per_m2": 7.4, "asymmetry": 0.2, "isotope": "17O", "quadrupole_coupling_size_MHz": 4.58, "highest_NQR_line_MHz": 1.36}, "O3": {"Vzz_1e21_V_per_m2": 7.53, "asymmetry": 0.02, "isotope": "17O", "quadrupole_coupling_size_MHz": 4.66, "highest_NQR_line_MHz": 1.4}, "O4": {"Vzz_1e21_V_per_m2": -5.29, "asymmetry": 0.87, "isotope": "17O", "quadrupole_coupling_size_MHz": 3.27, "highest_NQR_line_MHz": 0.884}, "O5": {"Vzz_1e21_V_per_m2": 8.04, "asymmetry": 0.13, "isotope": "17O", "quadrupole_coupling_size_MHz": 4.98, "highest_NQR_line_MHz": 1.49}}}, "structure": {"cell": {"a": 7.033, "b": 15.176, "c": 10.674}, "sites": [["Cs", "4c", 0, 0.0169, 0.25], ["Na", "8g", 0.241, 0.2599, 0.25], ["Gd", "8f", 0, 0.3808, 0.0281], ["B", "4c", 0, 0.4814, 0.25], ["P", "8f", 0, 0.1837, 0.525], ["O", "4c", 0, 0.3896, 0.25], ["O", "8f", 0, 0.224, 0.1076], ["O", "8f", 0, 0.2638, 0.6153], ["O", "8f", 0, 0.4777, 0.6354], ["O", "16h", 0.1774, 0.1271, 0.5491]], "relaxed_in": "r²SCAN", "starting_structure": "a calculated one from the Open Quantum Materials Database"}, "ground_state": {"method": "r²SCAN", "program": "dft", "energy_above_hull_meV_per_atom": 0, "magnetic_order": "antiferromagnetic"}, "notes_on_the_results": {"notes": ["By Löwdin's projections, B's p orbital along the axis of Vzz holds 0.56 electrons, and the two across it 0.64 each on average. These counts move charge from anions to cations, so they compare only between sites with like neighbours, and to about 0.03 electron. In our tests an imbalance of under 0.2 electron followed the gradient poorly.", "Where the asymmetry is near 1, Vzz's sign and axis say little."]}, "run_times": {"this_property": ["r²SCAN single point with electric field gradients (38 atoms, 72 k-points, spin-polarised): 1.8 min on 16 vCPUs (Intel Xeon).", "r²SCAN single point (38 atoms, 72 k-points, spin-polarised): 2.6 min on 16 vCPUs (Intel Xeon).", "Together these used 70 vCPU-minutes."]}}